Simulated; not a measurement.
{"formula": "Zr2Cr4Ga3N3", "space_group": "C2/c", "property": "orbital make-up of the electronic states", "method": {"name": "r²SCAN, with Löwdin's projections of the states", "program": "our DFT code", "known_error": "In our tests on 61 crystals, our DFT code and VASP agreed within 0.05 eV on a centre and 1 point on a share nine times in ten, but another choice of orbitals often changes a share by 10 to 60% of itself, and typically moves a centre by 0.1 eV, or by 0.3 for an early metal's d and 0.7 for a metal's p."}, "notes": ["Our DFT code projects the states on free atoms' orbitals, made orthogonal by Löwdin's method, and our own script averages over energy, so counts and shares are approximate.", "A shell's centre is the mean energy of the middle 80% of its filled states, over all its element's atoms, and its marks are the means around their 10% and 90% points. Its count includes its share of the bonds, so a formally empty shell has one too.", "What a shell has below the lowest energy that is counted, as in the 2s bands of N, O and F, is left out, so its count can be short.", "Energies are from the Fermi level, and states are counted down to −12 eV, or −17 for Ga 4s. A shell may have gaps between its marks, so its centre is a mean and needn't be a level. Weight in a distant band can pull a mark far out, and the centre too.", "Densities of states are of both spins, and are converged to about 5%, except beside narrow peaks and in dips. Those at the Fermi level are averaged over about 0.1 eV, so beside a steep edge they take in its tail.", "The rest of the states lies in shells that aren't named, such as most elements' outer s, or in no orbital, as between the atoms. Most metals' empty p shells aren't projected on, so their neighbours' counts and shares take in part of that weight.", "The remaining notes are on the crystal's structure and ground state.", "r²SCAN can give a metal moments that are too large, or that the real one lacks, and can choose the wrong order."], "caution": "The crystal's structure or ground state is in some doubt; see the notes after the results.", "values": {"filled_shells": {"Zr 4d": {"electrons_per_atom": 2.8, "centre_eV": -3.3, "lower_mark_eV": -7.1, "upper_mark_eV": -0.6}, "Cr 3d": {"electrons_per_atom": 4.8, "centre_eV": -2.91, "lower_mark_eV": -6.5, "upper_mark_eV": -0.8}, "Ga 4s": {"electrons_per_atom": 1.0, "centre_eV": -7.91, "lower_mark_eV": -10.8, "upper_mark_eV": -4.0}, "Ga 4p": {"electrons_per_atom": 2.4, "centre_eV": -4.12, "lower_mark_eV": -8.7, "upper_mark_eV": -1.6}, "N 2p": {"electrons_per_atom": 4.1, "centre_eV": -6.17, "lower_mark_eV": -7.4, "upper_mark_eV": -3.7}}, "states_at_the_fermi_level_per_eV_per_atom": 0.58, "mean_states_per_eV_per_atom_in_ranges_from_the_fermi_level": {"−1.5 to 0 eV": 0.37, "−0.3 to 0 eV": 0.3, "0 to 0.3 eV": 0.69, "0 to 1.5 eV": 0.67}, "shares_at_the_fermi_level_percent": {"Cr 3d": 71, "Zr 4d": 17, "Ga 4p": 5, "N 2p": 4, "the rest": 3}, "states_at_the_fermi_level_per_eV_per_atom_of_its_element": {"Zr 4d": 0.59, "Cr 3d": 1.24, "Ga 4s": 0.01, "Ga 4p": 0.11, "N 2p": 0.093}}, "structure": {"cell": {"a": 8.956, "b": 5.182, "c": 13.219, "beta": 103.14}, "sites": [["Zr", "8f", 0.0445, 0.0835, 0.8832], ["Cr", "8f", 0.1086, 0.4168, 0.0777], ["Cr", "8f", 0.2247, 0.4155, 0.4223], ["Ga", "4e", 0, 0.4393, 0.25], ["Ga", "8f", 0.2386, 0.1554, 0.2493], ["N", "4c", 0.25, 0.25, 0], ["N", "8f", 0.0826, 0.2483, 0.5]], "relaxed_in": "r²SCAN", "starting_structure": "a calculated one from the Open Quantum Materials Database"}, "ground_state": {"method": "r²SCAN", "program": "our DFT code", "energy_above_hull_meV_per_atom": 90, "magnetic_order": "antiferromagnetic"}, "notes_on_the_results": {"notes": ["Within 1.5 eV of the Fermi level the density of states, per eV and atom and averaged over about 0.1 eV, is highest (0.84) at +1.35 eV. Within 1.5 eV of the Fermi level it is lowest (0.20) at −0.25 eV.", "The remaining notes are on the crystal's structure and ground state.", "Against the structure on which the magnetic orders were first compared, the lowest one's relaxation strains the crystal by up to 2.3% and shifts atoms by up to 0.08 Å."]}, "run_times": {"this_property": ["Our DFT code, r²SCAN single point with density of states (24 atoms, 8×8×8 k-mesh, 15×15×15 k-mesh for the density of states, spin-polarised): 37 min on 16 vCPUs (Intel Xeon)."]}}